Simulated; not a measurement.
{"formula": "YCu3Mn4O12", "space_group": "Im-3", "property": "surface energy and work function", "of": {"face": "(1 0 0)", "terminations": ["YCu3O4, with 2 O at 1.29 Å beneath it as cut", "2 O, with 2 O at 0.17 Å and 4 Mn at 0.52 Å beneath it as cut"]}, "method": {"name": "r²SCAN on a slab", "program": "dft", "known_error": "In our r²SCAN tests on four faces of Fe and Ni, work functions were 0.25 to 1.0 eV too low, and Fe's mean surface energy matched measurement; other magnets' are untested."}, "notes": ["The slab was started in the crystal's magnetic order, and no other was tried at the face.", "The surface stress is rough: in our test on one face of a metal, it went from 0.8 to 1.9 N/m with the mesh and the thickness.", "The moments are sizes, for each element's outermost atoms, however deep those lie. Each is within a sphere whose radius is about 0.4 of its atom's shortest bond, so a change in that bond at the face changes the value by that alone.", "The cut breaks 7.6 Cu–O (1.95 Å), 7.6 Mn–O (1.91 Å) and 7.6 Y–O (2.51 Å) bonds per nm², besides 7.6 Cu–O (2.75 Å) contacts, for the two new faces together.", "The slab's two sides differ, so its energy and stress are their means, and any pair of numbers is in the order of the terminations.", "The slab's atoms weren't shaken in DFT, so any distortion that orders the orbitals at the face may have been missed. In our tests with a U on six faces whose ions have a choice of orbitals, shaking lowered two surface energies, by 12 and 23%.", "The slab is bare and stoichiometric. A learned potential (PET-OMat) chose its cut and starting positions, from which r²SCAN relaxed it, with its middle held. A reconstruction may have been missed, and no other thickness was tried.", "The remaining notes are on the crystal's structure and ground state.", "r²SCAN binds monovalent Cu in oxides too weakly against divalent Cu and the metal, by about 0.1 eV for each Cu atom in our test against measurement. So it makes Cu₂O unstable against CuO and Cu, though the real one is stable.", "Without a U, r²SCAN can turn an insulating oxide or halide with moments into a metal.", "r²SCAN can give a metal moments that are too large, or that the real one lacks, and can choose the wrong order."], "caution": "Some of these results are doubtful; see the notes after them.", "values": {"mean_surface_energy_J_per_m2": 1.54, "work_function_eV": [4.03, 5.88], "mean_tensile_surface_stress_averaged_over_directions_N_per_m": 1.6, "outer_atoms_move_out_from_slab_middle_A": [{"Y": -0.17, "Cu": {"least": -0.37, "greatest": 0.02}, "O": -0.03}, {"O": {"least": -0.01, "greatest": 0.09}}], "moment_within_spheres_of_topmost_atoms_μB": [{"Cu": {"least": 0.01, "greatest": 0.59}, "Mn": 2.52}, {"Cu": 0.6, "Mn": {"least": 2.53, "greatest": 2.97}}], "their_moment_within_spheres_in_the_crystal_μB": [{"Cu": 0.61, "Mn": 2.71}, {"Cu": 0.61, "Mn": 2.71}]}, "structure": {"cell": {"a": 7.234}, "sites": [["Y", "2a", 0, 0, 0], ["Cu", "6b", 0, 0.5, 0.5], ["Mn", "8c", 0.25, 0.25, 0.25], ["O", "24g", 0, 0.178, 0.298]], "relaxed_in": "r²SCAN", "starting_structure": "a measured one from the Crystallography Open Database", "slab": {"atoms": 60, "thickness_A": 10.9, "surface_cell": {"a": 7.23, "b": 7.23, "gamma": 90.0}}}, "ground_state": {"method": "r²SCAN", "program": "dft", "energy_above_hull_meV_per_atom": 4, "magnetic_order": "ferrimagnetic"}, "notes_on_the_results": {"notes": ["Relaxing forms new Cu–O bonds of 1.98 Å in place of severed ones.", "In r²SCAN+U (U = 1.7 eV on Mn) the crystal is a metal. Here it's relaxed and cut without the U, which our slabs keep only for closed shells, or for magnets with a clear gap. The slab's d or f electrons may still have settled in other orbitals than the crystal's, which isn't checked directly."]}, "run_times": {"this_property": ["The learned potential PET-OMat, first guess at the structure, which DFT may not use (20 atoms): 10 s on 4 vCPUs (AMD EPYC).", "The learned potential PET-OMat, screening and relaxations of candidate slabs, 4 runs: from 78 s (at most 96 atoms, 1 face) to 2.5 min (at most 140 atoms, 4 faces) on 16 vCPUs (AMD EPYC), summing to 7.5 min.", "r²SCAN relaxation in a fixed cell, 3 runs (spin-polarised, cell with vacuum): from 2.1 min (40 atoms, 36 k-points, 7 steps) to 12 min (80 atoms, 24 k-points, 12 steps) on 16 vCPUs (AMD EPYC), summing to 21 min.", "r²SCAN single point, 6 runs (spin-polarised): from 2.3 min (20 atoms, 1,053 k-points) to 10 min (80 atoms, 54 k-points, cell with vacuum) on 16 vCPUs (AMD EPYC), summing to 26 min.", "Together these used 15 vCPU-hours.", "These runs were for 3 cuts of its faces together."]}}